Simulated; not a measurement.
{"formula": "Mg3Zn5Ga2", "space_group": "C2/c", "property": "orbital make-up of the electronic states", "method": {"name": "r²SCAN, with Löwdin's projections of the states", "program": "our DFT code", "known_error": "In our tests on 61 crystals, our DFT code and VASP agreed within 0.05 eV on a centre and 1 point on a share nine times in ten, but another choice of orbitals often changes a share by 10 to 60% of itself, and typically moves a centre by 0.1 eV, or by 0.3 for an early metal's d and 0.7 for a metal's p."}, "notes": ["Our DFT code projects the states on free atoms' orbitals, made orthogonal by Löwdin's method, and our own script averages over energy, so counts and shares are approximate.", "A shell's centre is the mean energy of the middle 80% of its filled states, over all its element's atoms, and its marks are the means around their 10% and 90% points. Its count includes its share of the bonds, so a formally empty shell has one too.", "In our tests against measurement (in arXiv:1505.05245 and arXiv:2007.11150), r²SCAN put the d states of Zn and Cd 1.6 to 3.2 eV too high.", "Energies are from the Fermi level, and states are counted down to −17 eV. A shell may have gaps between its marks, so its centre is a mean and needn't be a level. Weight in a distant band can pull a mark far out, and the centre too.", "Densities of states are of both spins, and are converged to about 5%, except beside narrow peaks and in dips. Those at the Fermi level are averaged over about 0.1 eV, so beside a steep edge they take in its tail.", "The remaining notes are on the crystal's structure and ground state.", "The crystal's structure is within 0.1 Å of space group Ibam."], "caution": "Some of these results are doubtful; see the notes after them.", "structure": {"cell": {"a": 8.395, "b": 19.598, "c": 5.62, "beta": 131.87}, "sites": [["Mg", "4e", 0, 0.0001, 0.25], ["Mg", "8f", 0.1562, 0.2726, 0.1563], ["Zn", "4e", 0, 0.1559, 0.25], ["Zn", "4e", 0, 0.5002, 0.25], ["Zn", "4e", 0, 0.8442, 0.25], ["Zn", "8f", 0.2237, 0.4137, 0.2245], ["Ga", "8f", 0.1664, 0.3766, 0.6671]], "relaxed_in": "r²SCAN", "starting_structure": "a calculated one from the Alexandria database"}, "values": {"filled_shells": {"Zn 3d": {"electrons_per_atom": 10.0, "centre_eV": -7.91, "lower_mark_eV": -8.4, "upper_mark_eV": -7.5}, "Ga 4s": {"electrons_per_atom": 1.7, "centre_eV": -6.27, "lower_mark_eV": -9.5, "upper_mark_eV": -2.0}, "Ga 4p": {"electrons_per_atom": 3.2, "centre_eV": -3.45, "lower_mark_eV": -7.7, "upper_mark_eV": -0.7}}, "states_at_the_fermi_level_per_eV_per_atom": 0.27, "mean_states_per_eV_per_atom_in_ranges_from_the_fermi_level": {"−1.5 to 0 eV": 0.3, "−0.3 to 0 eV": 0.26, "0 to 0.3 eV": 0.3, "0 to 1.5 eV": 0.32}, "shares_at_the_fermi_level_percent": {"Ga 4p": 27, "Ga 4s": 5, "Zn 3d": 2, "the rest": 66}, "states_at_the_fermi_level_per_eV_per_atom_of_its_element": {"Zn 3d": 0.008, "Ga 4s": 0.068, "Ga 4p": 0.37}}, "ground_state": {"method": "r²SCAN", "program": "our DFT code", "energy_above_hull_meV_per_atom": 131, "magnetic_order": "none"}, "notes_on_the_results": {"notes": ["Within 1.5 eV of the Fermi level the density of states, per eV and atom and averaged over about 0.1 eV, is highest (0.35) at +1.25 eV. Within 1.5 eV of the Fermi level it is lowest (0.25) at −0.25 eV.", "The rest of the states lies in shells that aren't named, such as most elements' outer s, or in no orbital, as between the atoms. At the Fermi level it is so large that the named shells are a poor description. Most metals' empty p shells aren't projected on, so their neighbours' counts and shares take in part of that weight."]}, "run_times": {"this_property": ["Our DFT code, r²SCAN single point with density of states (20 atoms, 7×7×7 k-mesh, 12×12×12 k-mesh for the density of states): 4.0 min on 16 vCPUs (Intel Xeon)."]}}